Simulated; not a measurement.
{"series": "On amorphous HfO₂ with 6.7 F per nm², BL₃ hands one L to one Hf atom, and leaves with one of the surface's halogen atoms", "what_changes": "the ligand L", "about": "These values are gathered from the members' own records, and the series may have further members that aren't given here. A pair of members is compared in the methods that have both. The methods disagree on it if two put it in opposite orders, each by more than any stated margin, and it's otherwise too close to tell if one is within that margin. Signs are counted likewise. A percentage is null where the mean size is within the margin. Agreement between methods doesn't show that they're right.", "quantities": [{"quantity": "the largest rise on the whole way from the reactants to the products, any desorption included, in eV", "methods_and_checks": ["A model of a step in thermal atomic layer etching. Materials and reagents are varied systematically, so this pair needn't be a known or workable etch. A star marks what is bound to the surface. Each gas is the one written molecule, though some would condense or form dimers, as those of Al and Ga do strongly. Plane-wave PAW DFT on slabs in the DFT code, with no zero-point terms. A learned potential proposed the structures, r²SCAN+rVV10 converged them, and any other method is a single point on those. This sort missed our check against the temperatures at which chlorosilanes begin to exchange Cl for F on fluoride powders, which tests only an order. Over 14 cases, the path's highest point over the free reagent in r²SCAN+rVV10 put 16 of 22 like pairs (73%) in the measured order, where the mark was 75% and chance gives 50%. No other reagent or sort of surface was tested. Si(CH₃)₄, which doesn't react, lay above SiCl₄ on 5 of the 5 fluorides that have both values, where the mark was 5 of 6. No single step's measured barrier was found. RPBE has no dispersion term, so can put a state that dispersion binds, as it does a large adsorbed molecule, far too high. The methods' agreement is therefore also counted without it. A search with twice the effort and another seed led DFT to a highest saddle or a product over 0.1 eV lower in 8 of 28 repeated cases (by up to 1.19 eV), and to another sort of outcome in 3. On bare oxides alone, it found a lower one in 4 of 7. "], "members": [{"member": "Br", "note": "F* + BBr₃ → Br* + BFBr₂. B goes to a terminal F of the same Hf atom. The whole face can rebuild to a lower form. Its starting surface lies 0.2 eV above its lowest form. In r²SCAN+rVV10 it is the leaving molecule's desorption (with any later settling of the surface), after the exchange, from the most strongly bound state that was found, into which no path was calculated. Along the path alone it's 1.07 eV. No saddle was found on its path. Its own record lists a doubt.", "r²SCAN+rVV10": 1.7, "HSE06-D3(BJ)": 1.81, "rev-vdW-DF2": 1.32, "RPBE": 0.25, "ωB97M-V": 1.72}, {"member": "CH₃", "note": "F* + B(CH₃)₃ → CH₃* + BF(CH₃)₂. B goes to a terminal F of the same Hf atom. In r²SCAN+rVV10 this path's own products lie 0.4 eV above the saddle. The whole face can rebuild to a lower form. Its starting surface lies 0.2 eV above its lowest form. Its own record lists a doubt.", "r²SCAN+rVV10": 1.4, "HSE06-D3(BJ)": 1.34, "rev-vdW-DF2": 1.16, "RPBE": 1.14, "ωB97M-V": 1.35}, {"member": "Cl", "note": "F* + BCl₃ → Cl* + BFCl₂. B goes to a terminal F of the same Hf atom. The barrier counts from a state in which one of the gas's ligands is also bonded to another metal atom than the reacting one, and so includes its release from there. No path was converged up to one of its minima, so a higher saddle may lie there. The whole face can rebuild to a lower form. Its starting surface lies 0.2 eV above its lowest form. In r²SCAN+rVV10 it is the leaving molecule's desorption (with any later settling of the surface), after the exchange, from the most strongly bound state that was found, into which no path was calculated. Along the path alone it's 1.18 eV. Its own record lists a doubt.", "r²SCAN+rVV10": 1.66, "HSE06-D3(BJ)": 1.69, "rev-vdW-DF2": 1.29, "RPBE": 0.32, "ωB97M-V": 1.67}], "agreement": {"margin": 0.03, "all methods but RPBE": {"on_each_member's_sign": {"agree": 3, "disagree": 0}, "on_each_pair's_order": {"agree": 2, "disagree": 0, "too_close_to_tell": 1}}, "all methods": {"on_each_member's_sign": {"agree": 3, "disagree": 0}, "on_each_pair's_order": {"agree": 0, "disagree": 3}}, "HSE06-D3(BJ) against r²SCAN+rVV10": {"on_each_member's_sign": {"agree": 3, "disagree": 0}, "on_each_pair's_order": {"agree": 3, "disagree": 0}, "mean_difference": 0.0267, "mean_absolute_difference_as_percent_of_the_mean_size": 4.2, "mean_absolute_difference_in_changes_between_members_as_percent_of_their_mean_size": 56.7}, "rev-vdW-DF2 against r²SCAN+rVV10": {"on_each_member's_sign": {"agree": 3, "disagree": 0}, "on_each_pair's_order": {"agree": 2, "disagree": 0, "too_close_to_tell": 1}, "mean_difference": -0.33, "mean_absolute_difference_as_percent_of_the_mean_size": 20.8, "mean_absolute_difference_in_changes_between_members_as_percent_of_their_mean_size": 46.7}, "ωB97M-V against r²SCAN+rVV10": {"on_each_member's_sign": {"agree": 3, "disagree": 0}, "on_each_pair's_order": {"agree": 3, "disagree": 0}, "mean_difference": -0.00667, "mean_absolute_difference_as_percent_of_the_mean_size": 1.7, "mean_absolute_difference_in_changes_between_members_as_percent_of_their_mean_size": 23.3}, "RPBE against r²SCAN+rVV10": {"on_each_member's_sign": {"agree": 3, "disagree": 0}, "on_each_pair's_order": {"agree": 0, "disagree": 3}, "mean_difference": -1.02, "mean_absolute_difference_as_percent_of_the_mean_size": 64.1, "mean_absolute_difference_in_changes_between_members_as_percent_of_their_mean_size": 396.7}}}, {"quantity": "the saddle's energy from the gas, in eV", "methods_and_checks": ["A model of a step in thermal atomic layer etching. Materials and reagents are varied systematically, so this pair needn't be a known or workable etch. A star marks what is bound to the surface. Each gas is the one written molecule, though some would condense or form dimers, as those of Al and Ga do strongly. Plane-wave PAW DFT on slabs in the DFT code, with no zero-point terms. A learned potential proposed the structures, r²SCAN+rVV10 converged them, and any other method is a single point on those. This sort missed our check against the temperatures at which chlorosilanes begin to exchange Cl for F on fluoride powders, which tests only an order. Over 14 cases, the path's highest point over the free reagent in r²SCAN+rVV10 put 16 of 22 like pairs (73%) in the measured order, where the mark was 75% and chance gives 50%. No other reagent or sort of surface was tested. Si(CH₃)₄, which doesn't react, lay above SiCl₄ on 5 of the 5 fluorides that have both values, where the mark was 5 of 6. No single step's measured barrier was found. RPBE has no dispersion term, so can put a state that dispersion binds, as it does a large adsorbed molecule, far too high. The methods' agreement is therefore also counted without it. A search with twice the effort and another seed led DFT to a highest saddle or a product over 0.1 eV lower in 8 of 28 repeated cases (by up to 1.19 eV), and to another sort of outcome in 3. On bare oxides alone, it found a lower one in 4 of 7. "], "members": [{"member": "Br", "note": "F* + BBr₃ → Br* + BFBr₂. B goes to a terminal F of the same Hf atom. The whole face can rebuild to a lower form. The path rises with no saddle."}, {"member": "CH₃", "note": "F* + B(CH₃)₃ → CH₃* + BF(CH₃)₂. B goes to a terminal F of the same Hf atom. In r²SCAN+rVV10 this path's own products lie 0.4 eV above the saddle. The whole face can rebuild to a lower form. Its starting surface lies 0.2 eV above its lowest form. Its own record lists a doubt.", "r²SCAN+rVV10": 0.31, "HSE06-D3(BJ)": 0.38, "rev-vdW-DF2": 0.47, "RPBE": 1.14, "ωB97M-V": 0.29}, {"member": "Cl", "note": "F* + BCl₃ → Cl* + BFCl₂. B goes to a terminal F of the same Hf atom. The barrier counts from a state in which one of the gas's ligands is also bonded to another metal atom than the reacting one, and so includes its release from there. No path was converged up to one of its minima, so a higher saddle may lie there. The whole face can rebuild to a lower form. Its starting surface lies 0.2 eV above its lowest form. Its own record lists a doubt. ", "r²SCAN+rVV10": -0.33, "HSE06-D3(BJ)": -0.29, "rev-vdW-DF2": -0.19, "RPBE": 0.32, "ωB97M-V": -0.34}], "agreement": {"margin": 0.03, "all methods but RPBE": {"on_each_member's_sign": {"agree": 2, "disagree": 0}, "on_each_pair's_order": {"agree": 1, "disagree": 0}}, "all methods": {"on_each_member's_sign": {"agree": 1, "disagree": 1}, "on_each_pair's_order": {"agree": 1, "disagree": 0}}, "HSE06-D3(BJ) against r²SCAN+rVV10": {"on_each_member's_sign": {"agree": 2, "disagree": 0}, "on_each_pair's_order": {"agree": 1, "disagree": 0}, "mean_difference": 0.055, "mean_absolute_difference_as_percent_of_the_mean_size": 17.2, "mean_absolute_difference_in_changes_between_members_as_percent_of_their_mean_size": 4.7}, "rev-vdW-DF2 against r²SCAN+rVV10": {"on_each_member's_sign": {"agree": 2, "disagree": 0}, "on_each_pair's_order": {"agree": 1, "disagree": 0}, "mean_difference": 0.15, "mean_absolute_difference_as_percent_of_the_mean_size": 46.9, "mean_absolute_difference_in_changes_between_members_as_percent_of_their_mean_size": 3.1}, "ωB97M-V against r²SCAN+rVV10": {"on_each_member's_sign": {"agree": 2, "disagree": 0}, "on_each_pair's_order": {"agree": 1, "disagree": 0}, "mean_difference": -0.015, "mean_absolute_difference_as_percent_of_the_mean_size": 4.7, "mean_absolute_difference_in_changes_between_members_as_percent_of_their_mean_size": 1.6}, "RPBE against r²SCAN+rVV10": {"on_each_member's_sign": {"agree": 1, "disagree": 1}, "on_each_pair's_order": {"agree": 1, "disagree": 0}, "mean_difference": 0.74, "mean_absolute_difference_as_percent_of_the_mean_size": 231.2, "mean_absolute_difference_in_changes_between_members_as_percent_of_their_mean_size": 28.1}}}, {"quantity": "the adsorption energy, in eV", "methods_and_checks": ["A model of a step in thermal atomic layer etching. Materials and reagents are varied systematically, so this pair needn't be a known or workable etch. A star marks what is bound to the surface. Each gas is the one written molecule, though some would condense or form dimers, as those of Al and Ga do strongly. Plane-wave PAW DFT on slabs in the DFT code, with no zero-point terms. A learned potential proposed the structures, r²SCAN+rVV10 converged them, and any other method is a single point on those. This sort missed our check against the temperatures at which chlorosilanes begin to exchange Cl for F on fluoride powders, which tests only an order. Over 14 cases, the path's highest point over the free reagent in r²SCAN+rVV10 put 16 of 22 like pairs (73%) in the measured order, where the mark was 75% and chance gives 50%. No other reagent or sort of surface was tested. Si(CH₃)₄, which doesn't react, lay above SiCl₄ on 5 of the 5 fluorides that have both values, where the mark was 5 of 6. No single step's measured barrier was found. RPBE has no dispersion term, so can put a state that dispersion binds, as it does a large adsorbed molecule, far too high. The methods' agreement is therefore also counted without it. A search with twice the effort and another seed led DFT to a highest saddle or a product over 0.1 eV lower in 8 of 28 repeated cases (by up to 1.19 eV), and to another sort of outcome in 3. On bare oxides alone, it found a lower one in 4 of 7. "], "members": [{"member": "Br", "note": "F* + BBr₃ → Br* + BFBr₂. The gas is bound as an adduct, by its B to the surface's O. The whole face can rebuild to a lower form. Its starting surface lies 0.2 eV above its lowest form. Its own record lists a doubt.", "r²SCAN+rVV10": -1.52, "HSE06-D3(BJ)": -1.76, "rev-vdW-DF2": -1.16, "RPBE": 0.21, "ωB97M-V": -1.57}, {"member": "CH₃", "note": "F* + B(CH₃)₃ → CH₃* + BF(CH₃)₂. The gas is bound as an adduct, by its B to the surface's F. The whole face can rebuild to a lower form. Its starting surface lies 0.2 eV above its lowest form. Its own record lists a doubt.", "r²SCAN+rVV10": -0.7, "HSE06-D3(BJ)": -0.69, "rev-vdW-DF2": -0.46, "RPBE": 0.6, "ωB97M-V": -0.68}, {"member": "Cl", "note": "F* + BCl₃ → Cl* + BFCl₂. The gas is bound as an adduct, by its B to the surface's O. The whole face can rebuild to a lower form. Its starting surface lies 0.2 eV above its lowest form. Its own record lists a doubt.", "r²SCAN+rVV10": -1.51, "HSE06-D3(BJ)": -1.65, "rev-vdW-DF2": -1.17, "RPBE": 0.13, "ωB97M-V": -1.55}], "agreement": {"margin": 0.03, "all methods but RPBE": {"on_each_member's_sign": {"agree": 3, "disagree": 0}, "on_each_pair's_order": {"agree": 2, "disagree": 0, "too_close_to_tell": 1}}, "all methods": {"on_each_member's_sign": {"agree": 0, "disagree": 3}, "on_each_pair's_order": {"agree": 2, "disagree": 1}}, "HSE06-D3(BJ) against r²SCAN+rVV10": {"on_each_member's_sign": {"agree": 3, "disagree": 0}, "on_each_pair's_order": {"agree": 2, "disagree": 0, "too_close_to_tell": 1}, "mean_difference": -0.123, "mean_absolute_difference_as_percent_of_the_mean_size": 10.5, "mean_absolute_difference_in_changes_between_members_as_percent_of_their_mean_size": 30.5}, "rev-vdW-DF2 against r²SCAN+rVV10": {"on_each_member's_sign": {"agree": 3, "disagree": 0}, "on_each_pair's_order": {"agree": 2, "disagree": 0, "too_close_to_tell": 1}, "mean_difference": 0.313, "mean_absolute_difference_as_percent_of_the_mean_size": 25.2, "mean_absolute_difference_in_changes_between_members_as_percent_of_their_mean_size": 14.6}, "ωB97M-V against r²SCAN+rVV10": {"on_each_member's_sign": {"agree": 3, "disagree": 0}, "on_each_pair's_order": {"agree": 2, "disagree": 0, "too_close_to_tell": 1}, "mean_difference": -0.0233, "mean_absolute_difference_as_percent_of_the_mean_size": 2.9, "mean_absolute_difference_in_changes_between_members_as_percent_of_their_mean_size": 8.5}, "RPBE against r²SCAN+rVV10": {"on_each_member's_sign": {"agree": 0, "disagree": 3}, "on_each_pair's_order": {"agree": 2, "disagree": 0, "too_close_to_tell": 1}, "mean_difference": 1.56, "mean_absolute_difference_as_percent_of_the_mean_size": 125.2, "mean_absolute_difference_in_changes_between_members_as_percent_of_their_mean_size": 52.4}}}, {"quantity": "the reaction energy, in eV", "methods_and_checks": ["A model of a step in thermal atomic layer etching. Materials and reagents are varied systematically, so this pair needn't be a known or workable etch. A star marks what is bound to the surface. Each gas is the one written molecule, though some would condense or form dimers, as those of Al and Ga do strongly. Plane-wave PAW DFT on slabs in the DFT code, with no zero-point terms. A learned potential proposed the structures, r²SCAN+rVV10 converged them, and any other method is a single point on those. This sort missed our check against the temperatures at which chlorosilanes begin to exchange Cl for F on fluoride powders, which tests only an order. Over 14 cases, the path's highest point over the free reagent in r²SCAN+rVV10 put 16 of 22 like pairs (73%) in the measured order, where the mark was 75% and chance gives 50%. No other reagent or sort of surface was tested. Si(CH₃)₄, which doesn't react, lay above SiCl₄ on 5 of the 5 fluorides that have both values, where the mark was 5 of 6. No single step's measured barrier was found. RPBE has no dispersion term, so can put a state that dispersion binds, as it does a large adsorbed molecule, far too high. The methods' agreement is therefore also counted without it. A search with twice the effort and another seed led DFT to a highest saddle or a product over 0.1 eV lower in 8 of 28 repeated cases (by up to 1.19 eV), and to another sort of outcome in 3. On bare oxides alone, it found a lower one in 4 of 7. "], "members": [{"member": "Br", "note": "F* + BBr₃ → Br* + BFBr₂. The whole face can rebuild to a lower form. The surfaces before and after are each in the lowest form that was found with the ligand on that atom, and not the path's own. Any moves count from a rebuilt surface, 0.21 eV below the prepared one in r²SCAN+rVV10, in which the Hf atom has 5 F and 1 O as neighbours. An O and an F beside that atom have traded sites. Its own record lists a doubt.", "r²SCAN+rVV10": -0.52, "rev-vdW-DF2": -0.48, "RPBE": -0.36, "HSE06-D3(BJ)": -0.66, "ωB97M-V": -0.56}, {"member": "CH₃", "note": "F* + B(CH₃)₃ → CH₃* + BF(CH₃)₂. The whole face can rebuild to a lower form. The surfaces before and after are each in the lowest form that was found with the ligand on that atom, and not the path's own. Any moves count from a rebuilt surface, 0.21 eV below the prepared one in r²SCAN+rVV10, in which the Hf atom has 5 F and 1 O as neighbours. An O and an F beside that atom have traded sites. Its own record lists a doubt.", "r²SCAN+rVV10": 0.74, "rev-vdW-DF2": 0.75, "RPBE": 0.79, "HSE06-D3(BJ)": 0.69, "ωB97M-V": 0.69}, {"member": "Cl", "note": "F* + BCl₃ → Cl* + BFCl₂. The whole face can rebuild to a lower form. The surfaces before and after are each in the lowest form that was found with the ligand on that atom, and not the path's own. Any moves count from a rebuilt surface, 0.21 eV below the prepared one in r²SCAN+rVV10, in which the Hf atom has 5 F and 1 O as neighbours. An O and an F beside that atom have traded sites. Its own record lists a doubt.", "r²SCAN+rVV10": -0.41, "rev-vdW-DF2": -0.37, "RPBE": -0.27, "HSE06-D3(BJ)": -0.51, "ωB97M-V": -0.43}], "agreement": {"margin": 0.03, "all methods but RPBE": {"on_each_member's_sign": {"agree": 3, "disagree": 0}, "on_each_pair's_order": {"agree": 3, "disagree": 0}}, "all methods": {"on_each_member's_sign": {"agree": 3, "disagree": 0}, "on_each_pair's_order": {"agree": 3, "disagree": 0}}, "rev-vdW-DF2 against r²SCAN+rVV10": {"on_each_member's_sign": {"agree": 3, "disagree": 0}, "on_each_pair's_order": {"agree": 3, "disagree": 0}, "mean_difference": 0.03, "mean_absolute_difference_as_percent_of_the_mean_size": 5.4, "mean_absolute_difference_in_changes_between_members_as_percent_of_their_mean_size": 2.4}, "HSE06-D3(BJ) against r²SCAN+rVV10": {"on_each_member's_sign": {"agree": 3, "disagree": 0}, "on_each_pair's_order": {"agree": 3, "disagree": 0}, "mean_difference": -0.0967, "mean_absolute_difference_as_percent_of_the_mean_size": 17.4, "mean_absolute_difference_in_changes_between_members_as_percent_of_their_mean_size": 7.1}, "ωB97M-V against r²SCAN+rVV10": {"on_each_member's_sign": {"agree": 3, "disagree": 0}, "on_each_pair's_order": {"agree": 3, "disagree": 0}, "mean_difference": -0.0367, "mean_absolute_difference_as_percent_of_the_mean_size": 6.6, "mean_absolute_difference_in_changes_between_members_as_percent_of_their_mean_size": 2.4}, "RPBE against r²SCAN+rVV10": {"on_each_member's_sign": {"agree": 3, "disagree": 0}, "on_each_pair's_order": {"agree": 3, "disagree": 0}, "mean_difference": 0.117, "mean_absolute_difference_as_percent_of_the_mean_size": 21.0, "mean_absolute_difference_in_changes_between_members_as_percent_of_their_mean_size": 8.7}}}]}